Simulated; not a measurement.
{"formula": "La6ZnAl3", "space_group": "P2_1/m", "property": "electric field gradients and quadrupole couplings", "method": {"name": "r²SCAN", "program": "dft", "known_error": "In our tests on 74 crystals, 83 quadrupole couplings of various elements lay typically 10% from the measured ones, and within 25% four times in five, though small ones can be far off."}, "notes": ["The gradients are for atoms at rest. Vzz is the tensor's principal value of largest size. A coupling is the size of eQVzz/h, for the isotope's tabulated quadrupole moment Q (Stone, IAEA, INDC(NDS)-0833, 2021). A site's number counts its element's sites in the structure's order."], "caution": "Some of these results are doubtful; see the notes after them.", "structure": {"cell": {"a": 9.587, "b": 5.275, "c": 11.903, "beta": 107.25}, "sites": [["La", "2e", 0.0351, 0.25, 0.4187], ["La", "2e", 0.2458, 0.25, 0.0015], ["La", "2e", 0.3766, 0.25, 0.3569], ["La", "2e", 0.4036, 0.25, 0.6258], ["La", "2e", 0.6567, 0.25, 0.19], ["La", "2e", 0.8404, 0.25, 0.8309], ["Zn", "2e", 0.5379, 0.25, 0.9047], ["Al", "2e", 0.1187, 0.25, 0.7233], ["Al", "2e", 0.7305, 0.25, 0.529], ["Al", "2e", 0.9641, 0.25, 0.129]], "relaxed_in": "r²SCAN", "starting_structure": "a calculated one from the Alexandria database"}, "values": {"sites": {"La1": {"Vzz_1e21_V_per_m2": -7.19, "asymmetry": 0.1, "isotope": "139La", "quadrupole_coupling_size_MHz": 35.8, "highest_NQR_line_MHz": 7.66}, "La2": {"Vzz_1e21_V_per_m2": -7.93, "asymmetry": 0.04, "isotope": "139La", "quadrupole_coupling_size_MHz": 39.5, "highest_NQR_line_MHz": 8.47}, "La3": {"Vzz_1e21_V_per_m2": 6.84, "asymmetry": 0.81, "isotope": "139La", "quadrupole_coupling_size_MHz": 34.1, "highest_NQR_line_MHz": 6.78}, "La4": {"Vzz_1e21_V_per_m2": -9.66, "asymmetry": 0.5, "isotope": "139La", "quadrupole_coupling_size_MHz": 48.1, "highest_NQR_line_MHz": 10.1}, "La5": {"Vzz_1e21_V_per_m2": -5.33, "asymmetry": 0.62, "isotope": "139La", "quadrupole_coupling_size_MHz": 26.5, "highest_NQR_line_MHz": 5.46}, "La6": {"Vzz_1e21_V_per_m2": 9.51, "asymmetry": 0.15, "isotope": "139La", "quadrupole_coupling_size_MHz": 47.4, "highest_NQR_line_MHz": 10.1}, "Zn": {"Vzz_1e21_V_per_m2": 0.7, "asymmetry": 0.79, "isotope": "67Zn", "quadrupole_coupling_size_MHz": 2.06, "highest_NQR_line_MHz": 0.563}, "Al1": {"Vzz_1e21_V_per_m2": -0.85, "asymmetry": 0.19, "Vzz_axis": "towards a neighbouring La", "isotope": "27Al", "quadrupole_coupling_size_MHz": 3.01, "highest_NQR_line_MHz": 0.897}, "Al2": {"Vzz_1e21_V_per_m2": -1.47, "asymmetry": 0.39, "Vzz_axis": "along b", "isotope": "27Al", "quadrupole_coupling_size_MHz": 5.2, "highest_NQR_line_MHz": 1.52}, "Al3": {"Vzz_1e21_V_per_m2": -1.2, "asymmetry": 0.09, "Vzz_axis": "at 57° to its shortest bond (to La)", "isotope": "27Al", "quadrupole_coupling_size_MHz": 4.27, "highest_NQR_line_MHz": 1.28}}}, "ground_state": {"method": "r²SCAN", "program": "dft", "energy_above_hull_meV_per_atom": 48, "magnetic_order": "none"}, "notes_on_the_results": {"notes": ["By Löwdin's projections, Al1's p orbital along the axis of Vzz holds 0.74 electrons, and the two across it 0.70 each on average; Al2's p orbital along the axis of Vzz holds 0.75 electrons, and the two across it 0.73 each on average; Al3's p orbital along the axis of Vzz holds 0.80 electrons, and the two across it 0.69 each on average. These counts move charge from anions to cations, so they compare only between sites with like neighbours, and to about 0.03 electron. In our tests an imbalance of under 0.2 electron followed the gradient poorly.", "At La1, La2, La3, La4, La5, La6 and Zn, a coarser mesh of k-points may change the gradient by up to a quarter, or by 0.04 × 10²¹ V/m² where it is small.", "Where the asymmetry is near 1, Vzz's sign and axis say little."]}, "run_times": {"this_property": ["r²SCAN single point with electric field gradients, 2 runs (20 atoms): 22 s (168 k-points) and 36 s (320 k-points) on 16 vCPUs (AMD EPYC).", "r²SCAN single point (20 atoms, 168 k-points): 37 s on 16 vCPUs (AMD EPYC).", "Together these used 25 vCPU-minutes."]}}